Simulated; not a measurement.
{"formula": "Hf3Pd4Ge2Si2", "space_group": "Immm", "property": "orbital make-up of the electronic states", "method": {"name": "r²SCAN, with Löwdin's projections of the states", "program": "our DFT code", "known_error": "In our tests on 61 crystals, our DFT code and VASP agreed within 0.05 eV on a centre and 1 point on a share nine times in ten, but another choice of orbitals often changes a share by 10 to 60% of itself, and typically moves a centre by 0.1 eV, or by 0.3 for an early metal's d and 0.7 for a metal's p."}, "notes": ["Our DFT code projects the states on free atoms' orbitals, made orthogonal by Löwdin's method, and our own script averages over energy, so counts and shares are approximate.", "A shell's centre is the mean energy of the middle 80% of its filled states, over all its element's atoms, and its marks are the means around their 10% and 90% points. Its count includes its share of the bonds, so a formally empty shell has one too.", "Energies are from the Fermi level, and states are counted down to −12 eV, or −17 for Hf 5d, Ge 4s, Ge 4p and Si 3p. A shell may have gaps between its marks, so its centre is a mean and needn't be a level. Weight in a distant band can pull a mark far out, and the centre too.", "Densities of states are of both spins, and are converged to about 5%, except beside narrow peaks and in dips. Those at the Fermi level are averaged over about 0.1 eV, so beside a steep edge they take in its tail.", "The rest of the states lies in shells that aren't named, such as most elements' outer s, or in no orbital, as between the atoms. Most metals' empty p shells aren't projected on, so their neighbours' counts and shares take in part of that weight.", "These states are calculated without spin–orbit coupling, which would split Hf 5d."], "values": {"filled_shells": {"Hf 5d": {"electrons_per_atom": 3.0, "centre_eV": -2.95, "lower_mark_eV": -7.7, "upper_mark_eV": -0.6}, "Pd 4d": {"electrons_per_atom": 9.2, "centre_eV": -4.44, "lower_mark_eV": -6.3, "upper_mark_eV": -2.4}, "Ge 4s": {"electrons_per_atom": 1.3, "centre_eV": -9.75, "lower_mark_eV": -11.6, "upper_mark_eV": -5.0}, "Ge 4p": {"electrons_per_atom": 3.0, "centre_eV": -3.87, "lower_mark_eV": -7.0, "upper_mark_eV": -1.3}, "Si 3p": {"electrons_per_atom": 3.0, "centre_eV": -4.25, "lower_mark_eV": -6.7, "upper_mark_eV": -1.0}}, "states_at_the_fermi_level_per_eV_per_atom": 0.19, "mean_states_per_eV_per_atom_in_ranges_from_the_fermi_level": {"−1.5 to 0 eV": 0.39, "−0.3 to 0 eV": 0.12, "0 to 0.3 eV": 0.38, "0 to 1.5 eV": 0.44}, "shares_at_the_fermi_level_percent": {"Hf 5d": 37, "Pd 4d": 28, "Si 3p": 22, "Ge 4p": 5, "the rest": 7}, "states_at_the_fermi_level_per_eV_per_atom_of_its_element": {"Hf 5d": 0.25, "Pd 4d": 0.15, "Ge 4s": 0.005, "Ge 4p": 0.057, "Si 3p": 0.23}}, "structure": {"cell": {"a": 3.981, "b": 6.797, "c": 13.224}, "sites": [["Hf", "2a", 0, 0, 0], ["Hf", "4j", 0.5, 0, 0.3767], ["Pd", "8l", 0, 0.2967, 0.3219], ["Ge", "4h", 0, 0.1946, 0.5], ["Si", "4i", 0, 0, 0.2134]], "relaxed_in": "r²SCAN", "starting_structure": "a calculated one from the Open Quantum Materials Database"}, "ground_state": {"method": "r²SCAN", "program": "our DFT code", "energy_above_hull_meV_per_atom": 53, "magnetic_order": "none"}, "notes_on_the_results": {"notes": ["Within 1.5 eV of the Fermi level the density of states, per eV and atom and averaged over about 0.1 eV, is highest (0.66) at +0.80 eV. It stays above half of that from +0.08 to +1.48 eV. Within 1.5 eV of the Fermi level it is lowest (0.11) at −0.10 eV."]}, "run_times": {"this_property": ["Our DFT code, r²SCAN single point with density of states (11 atoms, 9×9×9 k-mesh, 17×17×17 k-mesh for the density of states): 87 s on 16 vCPUs (AMD EPYC)."]}}